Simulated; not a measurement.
{"formula": "MnNi14Ga", "space_group": "Amm2", "property": "electric field gradients and quadrupole couplings", "method": {"name": "r²SCAN", "program": "our DFT code", "known_error": "In our tests on 74 crystals, none a known magnet or with a U, 83 quadrupole couplings lay typically 10% from the measured ones, but small ones can be far off, and in four salts with nearly degenerate d orbitals Fe's Mössbauer splittings were mostly 1.6 to 3 times too large."}, "notes": ["The gradients are for atoms at rest. Vzz is the tensor's principal value of largest size. A coupling is the size of eQVzz/h, for the isotope's tabulated quadrupole moment Q (Stone, IAEA, INDC(NDS)-0833, 2021). A site's number counts its element's sites in the structure's order.", "The gradients are those of the magnetic state, whose order, uneven filling of the orbitals or slight distortion can give a site a gradient or an asymmetry that the structure's symmetry forbids. Where it makes a site's atoms differ, the largest is given. An NQR line leaves out the hyperfine field of that order, which would split it.", "The remaining notes are on the crystal's structure and ground state.", "r²SCAN can give a metal moments that are too large, or that the real one lacks, and can choose the wrong order."], "caution": "Some of these results are doubtful; see the notes after them.", "values": {"sites": {"Mn": {"Vzz_1e21_V_per_m2": 2.07, "asymmetry": 0.07, "isotope": "55Mn", "quadrupole_coupling_size_MHz": 16.5, "highest_NQR_line_MHz": 4.96}, "Ni1": {"Vzz_1e21_V_per_m2": 1.65, "asymmetry": 0.83, "isotope": "61Ni", "quadrupole_coupling_size_MHz": 6.46, "highest_NQR_line_MHz": 3.59}, "Ni2": {"Vzz_1e21_V_per_m2": 1.88, "asymmetry": 0.26, "isotope": "61Ni", "quadrupole_coupling_size_MHz": 7.37, "highest_NQR_line_MHz": 3.72}, "Ni3": {"Vzz_1e21_V_per_m2": -0.76, "asymmetry": 0.06, "isotope": "61Ni", "quadrupole_coupling_size_MHz": 2.98, "highest_NQR_line_MHz": 1.49}, "Ni4": {"Vzz_1e21_V_per_m2": -1.01, "asymmetry": 1.0, "isotope": "61Ni", "quadrupole_coupling_size_MHz": 3.96, "highest_NQR_line_MHz": 2.29}, "Ni5": {"Vzz_1e21_V_per_m2": -0.27, "asymmetry": 0.89, "isotope": "61Ni", "quadrupole_coupling_size_MHz": 1.07, "highest_NQR_line_MHz": 0.599}, "Ni6": {"Vzz_1e21_V_per_m2": -1.03, "asymmetry": 0.68, "isotope": "61Ni", "quadrupole_coupling_size_MHz": 4.02, "highest_NQR_line_MHz": 2.16}, "Ni7": {"Vzz_1e21_V_per_m2": 1.75, "asymmetry": 0.2, "isotope": "61Ni", "quadrupole_coupling_size_MHz": 6.85, "highest_NQR_line_MHz": 3.45}, "Ga": {"Vzz_1e21_V_per_m2": -1.29, "asymmetry": 0.47, "Vzz_axis": "along b (towards a neighbouring Mn)", "isotope": "69Ga", "quadrupole_coupling_size_MHz": 5.33, "highest_NQR_line_MHz": 2.76}}}, "structure": {"cell": {"a": 8.123, "b": 4.999, "c": 8.562}, "sites": [["Mn", "2a", 0, 0, 0], ["Ni", "2b", 0.5, 0, 0.1658], ["Ni", "2b", 0.5, 0, 0.665], ["Ni", "4c", 0.2508, 0, 0.3329], ["Ni", "4c", 0.2531, 0, 0.833], ["Ni", "4d", 0, 0.2499, 0.7501], ["Ni", "4e", 0.5, 0.2492, 0.414], ["Ni", "8f", 0.2536, 0.2492, 0.0836], ["Ga", "2a", 0, 0, 0.5024]], "relaxed_in": "r²SCAN", "starting_structure": "a calculated one from the Alexandria database"}, "ground_state": {"method": "r²SCAN", "program": "our DFT code", "energy_above_hull_meV_per_atom": 55, "magnetic_order": "ferromagnetic"}, "notes_on_the_results": {"notes": ["By Löwdin's projections, Ga's p orbital along the axis of Vzz holds 0.98 electrons, and the two across it 0.97 each on average. These counts move charge from anions to cations, so they compare only between sites with like neighbours, and to about 0.03 electron. In our tests an imbalance of under 0.2 electron followed the gradient poorly.", "The gradient at Ni1, Ni2, Ni3, Ni4, Ni5, Ni6 and Ni7 is less sure than the known error says. In our repeats of gradients over 0.3 × 10²¹ V/m² that passed our other checks, our DFT code's and VASP's sizes differed by over a quarter at 17 of 48 sites of Ni and 12 of 44 of Ir, against 4% of all others.", "At Mn, Ni1, Ni2, Ni3, Ni4, Ni5, Ni6 and Ni7, a coarser mesh of k-points may change the gradient by up to a quarter, or by 0.04 × 10²¹ V/m² where it is small.", "Where the asymmetry is near 1, Vzz's sign and axis say little."]}, "run_times": {"this_property": ["Our DFT code, r²SCAN single point with electric field gradients, 2 runs (16 atoms, spin-polarised): 4.3 min (480 k-points) and 6.2 min (1,080 k-points) on 16 vCPUs (Intel Xeon).", "Our DFT code, r²SCAN single point (16 atoms, 1,200 k-points, spin-polarised): 7.9 min on 16 vCPUs (Intel Xeon).", "Together these used 4.9 vCPU-hours."]}}